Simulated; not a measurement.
{"formula": "HfFe4P12", "space_group": "Im-3", "property": "electric field gradients and quadrupole couplings", "method": {"name": "r²SCAN", "program": "dft", "known_error": "In our tests on 74 crystals, 83 quadrupole couplings of various elements lay typically 10% from the measured ones, and within 25% four times in five, though small ones can be far off."}, "notes": ["The gradients are for atoms at rest. Vzz is the tensor's principal value of largest size.", "Spin–orbit coupling is left out, which can move the gradients at and beside Hf. In our tests it moved some heavy elements' by next to nothing, and Bi's in Bi₂Se₃ by over half.", "The remaining notes are on the crystal's structure and ground state.", "r²SCAN puts the magnetic metals Cr, Fe and Co too low in energy beside many of their compounds, so one that has been made can seem unstable, most of all where that element is among its competing phases."], "caution": "Some of these results are doubtful; see the notes after them.", "values": {"sites": {"Hf": {"Vzz_1e21_V_per_m2": 0.0}, "Fe": {"Vzz_1e21_V_per_m2": 4.48, "asymmetry": 0.0, "Vzz_axis": "along ⟨111⟩"}, "P": {"Vzz_1e21_V_per_m2": -6.12, "asymmetry": 0.59}}}, "structure": {"cell": {"a": 7.712}, "sites": [["Hf", "2a", 0, 0, 0], ["Fe", "8c", 0.25, 0.25, 0.25], ["P", "24g", 0, 0.1483, 0.3476]], "relaxed_in": "r²SCAN", "starting_structure": "a calculated one from the Alexandria database"}, "ground_state": {"method": "r²SCAN", "program": "dft", "energy_above_hull_meV_per_atom": 86, "magnetic_order": "none"}, "notes_on_the_results": {"notes": ["Among the atoms of Fe, Vzz lies along 4 different directions.", "By Löwdin's projections, Fe's d orbitals hold 7.12 electrons, and dxy + dx²−y² − (dxz + dyz)/2 − dz² is +0.05, with z along the axis of Vzz. These counts move charge from anions to cations, so they compare only between sites with like neighbours, and to about 0.03 electron. A positive imbalance makes Vzz more positive, but uneven p orbitals, which aren't counted, often outweigh it.", "At P, a coarser mesh of k-points may change the gradient by up to a quarter, or by 0.04 × 10²¹ V/m² where it is small."]}, "run_times": {"this_property": ["r²SCAN single point with electric field gradients (17 atoms, 864 k-points): 10 s on 16 vCPUs (Intel Xeon).", "r²SCAN single point with electric field gradients (17 atoms, 8×8×8 k-mesh): 24 s on 4 vCPUs (Intel Xeon).", "r²SCAN single point (17 atoms, 8×8×8 k-mesh): 35 s on 4 vCPUs (Intel Xeon).", "Together these used 6.6 vCPU-minutes."]}}